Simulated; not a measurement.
{"material": "P4₂/mnm IrO₂(100) on Pbcn W₂C(101)", "family": "joints between two conductors", "design": {"substrate": "W2C", "film": "IrO2", "fit": 1}, "method": "One abrupt interface between two stoichiometric slabs in vacuum, at 0 K, with the film strained to the substrate. Each crystal was relaxed beforehand in r²SCAN+rVV10 in VASP. The learned potential PET-MAD ranked its faces and endings, and with D3 chose the arrangement, and but for a ferromagnet set the film's thinning and inner displacements and each slab's far face, which DFT holds as they are. r²SCAN+rVV10 in our DFT code (PAW, 480 eV, dipole correction) relaxed up to 6 Å on each side of the interface, and the same atoms of each slab alone, for up to three pairs of endings. The values are those of the pair with the highest work of separation less what its two cuts cost in the potential.", "check_against_measurements": {"summary": "The works were compared with published values for 30 pairs. The 6 pairs of solid elements, whose values rest on estimated surface energies, were 0.27 J/m² off (root mean square), but the 24 of a metal on a carbide, nitride or boride, mostly measured as liquid drops and then raised by 28% (the median by which the solid metals' calculated surface energies exceed their liquids' measured surface tensions), were 1.3 J/m² too high on average, and their differences hardly beat predicting none (1.15 against 1.26 J/m²). The work functions of 41 faces, nearly all of elements, were 0.31 eV off, and 0.11 eV too low on average. Works between other compounds, and the distance, are unchecked. About a fifth of the library was added after this comparison: most of its magnets, ordered alloys and semimetals, every crystal of over 24 atoms, and those with Pr, Nd or a noble gas.", "properties": {"work of separation": {"bar": "missed, with an error in a change of 1.18 J/m², against a bar of 0.45 and 1.44 for predicting no change", "least_change_taken_as_resolved": "1.45 J/m²"}, "contact potential": {"bar": "missed, with an error in a change of 0.41 eV, against a bar of 0.30 and 0.82 for predicting no change", "least_change_taken_as_resolved": "0.45 eV"}}}, "warnings": ["Nothing tests whether the two crystals would react, or whether this interface could be grown. Other faces, endings or oxygen contents can give very different values."], "caution": "Some of these results are doubtful; see the notes after them.", "substrate": {"formula": "W2C", "space_group": "Pbcn", "lattice_lengths_A": [4.705, 6.063, 5.194], "face": "(101)", "cells_in_the_ending": 1, "outer_planes_before_relaxing": "W, W₂ at 1.2 Å, WC₂ at 1.5 Å, W at 1.7 Å", "bare_work_function_eV": 4.29}, "film": {"formula": "IrO2", "space_group": "P4_2/mnm", "lattice_lengths_A": [4.47, 4.47, 3.159], "face": "(100)", "cells_in_the_ending": 1, "outer_planes_before_relaxing": "O, Ir at 0.9 Å, O at 1.7 Å, O at 2.2 Å", "bare_work_function_eV": 6.18}, "fit": "6 cells of IrO₂(100) on 2 of W₂C(101), with [001] along [010], in 85.0 Å² and 192 atoms; the film is strained by +4.5% and −4.0% in the plane and −0.6% along its normal", "values": {"work_of_separation_J_per_m2": 4.16, "shortest_distance_across_A": 1.95, "contact_potential_eV": 1.9}, "standard_errors": {"work_of_separation_J_per_m2": 0.09, "contact_potential_eV": 0.13, "shortest_distance_across_A": 0.02}, "definitions": {"work_of_separation_J_per_m2": "The energy to part the interface into two relaxed slabs, with the film still strained.", "shortest_distance_across_A": "The shortest distance between an atom of the substrate and one of the film.", "contact_potential_eV": "The film's work function less the substrate's, on the bare faces that join.", "standard_errors": "Rough allowances for tied endings, a field in a slab or charge in r²SCAN's bands. They aren't statistical, and leave out the method's own error."}, "search": ["the learned potential PET-MAD, with D3's dispersion, relaxed 48 placings of 3 pairs of endings, and has a work of separation of 3.92 J/m² for this one", "W₂C ends, before relaxing and in one cell of its face, in W, W₂ at 1.2 Å, WC₂ at 1.5 Å, W at 1.7 Å", "IrO₂ ends, before relaxing and in one cell of its face, in O, Ir at 0.9 Å, O at 1.7 Å, O at 2.2 Å"], "other_endings": ["in the same DFT with W₂C ending in W₂, WC₂ at 0.4 Å, W at 0.6 Å, W₂ at 1.8 Å, which ranks 0.09 J/m² behind: contact potential +1.64 eV and work of separation 3.98 J/m²", "in the same DFT with W₂C ending in WC₂, W₂ at 0.5 Å, W₂ at 1.7 Å, WC₂ at 2.1 Å, which ranks 0.87 J/m² behind: contact potential +1.62 eV and work of separation 3.28 J/m²", "another pair of endings ties with the first, in this ranking or in the potential's alone, so its values could have come first"], "bonding": "shortest distance across 1.95 Å (O–W, the film's atom first); contacts within 1.17 times their covalent radii and 0.7 Å of both atoms' shortest: O–W 11.8 per nm² at 1.95–2.61 Å, Ir–C 1.2 per nm² at 2.29 Å, Ir–W 3.5 per nm² at 2.37–2.63 Å", "structure": {"cell_A": [[6.063, 0.0, 0.0], [0.0, 14.016, 0.0], [0.0, 0.0, 40.32]], "symbols": "W C C W W W W C C W W W W C C W W W W C C W W W W C C W W W W C C W W W W C C W W W W C C W W W W C C W W W W C C W W W W C C W W W W C C W W W W C C W W W W C C W W W O Ir O O Ir O O Ir O O Ir O O Ir O O Ir O O Ir O O Ir O O Ir O O Ir O O Ir O O Ir O O Ir O O Ir O O Ir O O Ir O O Ir O O Ir O O Ir O O Ir O O Ir O O Ir O O Ir O O Ir O O Ir O O Ir O O Ir O O Ir O O Ir O O Ir O O Ir O O Ir O O Ir O O Ir O O Ir O O Ir O", "substrate_atoms": 84, "positions_from_the_learned_potential_A": [[0.81, 2.89, 7.61], [2.15, 1.39, 7.4], [0.67, 4.93, 7.55], [0.76, 13.93, 7.95], [3.6, 0.17, 8.1], [2.33, 4.92, 9.01], [5.31, 4.83, 9.13], [3.79, 3.45, 9.2], [5.32, 6.94, 9.34], [5.32, 2.06, 9.52], [2.31, 2.04, 9.55], [3.8, 6.78, 10.77], [0.77, 6.78, 10.81], [2.29, 5.33, 11.05], [0.75, 1.85, 11.04], [0.73, 3.93, 11.32], [3.77, 3.88, 11.38], [2.29, 1.73, 12.5], [5.32, 1.69, 12.55], [3.77, 0.27, 12.81], [5.33, 3.78, 12.81], [5.32, 5.86, 13.07], [2.29, 5.82, 13.12], [3.8, 3.71, 14.25], [0.74, 3.63, 14.3], [2.31, 2.2, 14.49], [0.77, 5.72, 14.57], [0.74, 0.79, 14.82], [3.78, 0.72, 14.89], [2.26, 5.64, 16.12], [5.35, 5.57, 16.07], [3.8, 4.19, 16.32], [5.29, 0.64, 16.32], [5.36, 2.74, 16.62], [2.33, 2.71, 16.48], [3.75, 0.42, 17.78], [0.85, 0.47, 17.6], [2.16, 5.93, 18.46], [0.85, 2.49, 17.97], [0.62, 4.46, 18.55], [3.89, 4.73, 18.34], [2.67, 2.35, 19.06], [0.81, 9.9, 7.61], [2.15, 8.4, 7.4], [0.67, 11.94, 7.55], [0.76, 6.92, 7.95], [3.6, 7.18, 8.1], [2.33, 11.93, 9.01], [5.31, 11.84, 9.13], [3.79, 10.45, 9.2], [5.32, 13.95, 9.34], [5.32, 9.07, 9.52], [2.31, 9.05, 9.55], [3.8, 13.79, 10.77], [0.77, 13.79, 10.81], [2.29, 12.34, 11.05], [0.75, 8.86, 11.04], [0.73, 10.94, 11.32], [3.77, 10.89, 11.38], [2.29, 8.74, 12.5], [5.32, 8.7, 12.55], [3.77, 7.28, 12.81], [5.33, 10.78, 12.81], [5.32, 12.87, 13.07], [2.29, 12.83, 13.12], [3.79, 10.66, 14.25], [0.74, 10.61, 14.31], [2.3, 9.19, 14.54], [0.73, 12.71, 14.54], [0.74, 7.8, 14.8], [3.8, 7.75, 14.87], [2.3, 12.56, 15.91], [5.32, 12.54, 16.04], [3.8, 11.12, 16.32], [5.32, 7.64, 16.37], [5.38, 9.73, 16.59], [2.35, 9.62, 16.6], [3.7, 7.38, 17.71], [0.78, 7.47, 17.8], [2.24, 13.02, 17.94], [0.77, 9.59, 18.06], [0.63, 11.63, 18.34], [3.64, 11.53, 18.42], [2.4, 9.41, 19.31], [5.03, 5.0, 32.92], [0.49, 4.52, 31.85], [5.03, 3.59, 30.96], [0.49, 6.0, 30.61], [5.03, 6.83, 29.64], [0.49, 3.05, 28.74], [5.03, 5.4, 28.3], [0.49, 4.48, 27.4], [5.03, 3.54, 26.56], [0.49, 5.87, 26.02], [5.04, 6.83, 25.18], [0.5, 3.12, 24.33], [5.06, 5.44, 23.83], [0.5, 4.53, 22.94], [5.02, 3.43, 22.3], [0.48, 5.8, 21.44], [5.07, 6.62, 20.42], [0.23, 3.42, 20.16], [5.03, 0.33, 32.92], [0.49, 13.86, 31.85], [5.03, 12.94, 30.96], [0.49, 1.33, 30.61], [5.03, 2.16, 29.64], [0.49, 12.4, 28.74], [5.03, 0.72, 28.3], [0.49, 13.83, 27.4], [5.03, 12.88, 26.56], [0.49, 1.2, 26.02], [5.03, 2.15, 25.17], [0.49, 12.44, 24.39], [4.99, 0.75, 23.8], [0.4, 13.75, 22.98], [4.97, 12.7, 22.27], [0.16, 0.81, 21.3], [4.82, 2.13, 20.71], [0.49, 12.69, 20.0], [5.03, 9.67, 32.92], [0.49, 9.19, 31.85], [5.03, 8.26, 30.96], [0.49, 10.67, 30.61], [5.03, 11.5, 29.64], [0.49, 7.73, 28.74], [5.03, 10.07, 28.3], [0.49, 9.16, 27.4], [5.03, 8.21, 26.56], [0.49, 10.54, 26.02], [5.04, 11.47, 25.18], [0.49, 7.78, 24.31], [5.05, 10.11, 23.73], [0.5, 9.13, 22.87], [5.05, 8.2, 22.0], [0.55, 10.45, 21.31], [5.09, 11.48, 20.55], [0.54, 7.73, 19.79], [2.0, 5.0, 32.92], [3.52, 4.52, 31.85], [2.0, 3.59, 30.96], [3.52, 6.0, 30.61], [2.0, 6.83, 29.64], [3.52, 3.05, 28.74], [2.0, 5.4, 28.3], [3.52, 4.48, 27.4], [2.0, 3.54, 26.56], [3.52, 5.87, 26.02], [2.0, 6.84, 25.17], [3.5, 3.12, 24.35], [2.02, 5.51, 23.75], [3.56, 4.53, 22.97], [2.06, 3.72, 22.02], [3.6, 5.8, 21.47], [2.04, 6.69, 20.62], [3.77, 3.68, 19.99], [2.0, 0.33, 32.92], [3.52, 13.86, 31.85], [2.0, 12.94, 30.96], [3.52, 1.33, 30.61], [2.0, 2.16, 29.64], [3.52, 12.4, 28.74], [2.0, 0.72, 28.3], [3.52, 13.83, 27.4], [2.0, 12.88, 26.56], [3.52, 1.2, 26.02], [1.99, 2.15, 25.18], [3.51, 12.41, 24.37], [1.94, 0.76, 23.8], [3.47, 13.79, 23.01], [1.96, 12.78, 22.23], [3.32, 1.13, 21.61], [1.59, 2.09, 21.18], [3.65, 12.72, 20.02], [2.0, 9.67, 32.92], [3.52, 9.19, 31.85], [2.0, 8.26, 30.96], [3.52, 10.67, 30.61], [2.0, 11.5, 29.64], [3.52, 7.73, 28.74], [2.0, 10.07, 28.3], [3.52, 9.16, 27.4], [2.0, 8.21, 26.56], [3.52, 10.54, 26.02], [2.0, 11.47, 25.18], [3.53, 7.79, 24.33], [2.02, 10.1, 23.74], [3.54, 9.1, 22.88], [2.02, 8.16, 22.01], [3.51, 10.3, 21.17], [2.05, 11.61, 20.63], [3.55, 7.82, 19.72]], "relaxed_positions_A": [[0.81, 2.89, 7.61], [2.15, 1.39, 7.4], [0.67, 4.93, 7.55], [0.76, 13.93, 7.95], [3.6, 0.17, 8.1], [2.33, 4.92, 9.01], [5.31, 4.83, 9.13], [3.79, 3.45, 9.2], [5.32, 6.94, 9.34], [5.32, 2.06, 9.52], [2.31, 2.04, 9.55], [3.8, 6.78, 10.77], [0.77, 6.78, 10.81], [2.29, 5.33, 11.05], [0.75, 1.85, 11.04], [0.73, 3.93, 11.32], [3.77, 3.88, 11.38], [2.29, 1.73, 12.5], [5.32, 1.69, 12.55], [3.77, 0.27, 12.81], [5.33, 3.78, 12.81], [5.32, 5.86, 13.07], [2.29, 5.82, 13.12], [3.78, 3.69, 14.26], [0.72, 3.62, 14.31], [2.3, 2.2, 14.49], [0.75, 5.71, 14.57], [0.75, 0.78, 14.83], [3.79, 0.73, 14.9], [2.24, 5.6, 16.12], [5.38, 5.55, 16.07], [3.8, 4.16, 16.32], [5.29, 0.62, 16.32], [5.39, 2.74, 16.63], [2.34, 2.66, 16.49], [3.82, 0.38, 17.8], [0.84, 0.46, 17.6], [2.11, 5.87, 18.49], [0.86, 2.47, 18.0], [0.56, 4.42, 18.59], [3.89, 4.66, 18.34], [2.71, 2.32, 19.07], [0.81, 9.9, 7.61], [2.15, 8.4, 7.4], [0.67, 11.94, 7.55], [0.76, 6.92, 7.95], [3.6, 7.18, 8.1], [2.33, 11.93, 9.01], [5.31, 11.84, 9.13], [3.79, 10.45, 9.2], [5.32, 13.95, 9.34], [5.32, 9.07, 9.52], [2.31, 9.05, 9.55], [3.8, 13.79, 10.77], [0.77, 13.79, 10.81], [2.29, 12.34, 11.05], [0.75, 8.86, 11.04], [0.73, 10.94, 11.32], [3.77, 10.89, 11.38], [2.29, 8.74, 12.5], [5.32, 8.7, 12.55], [3.77, 7.28, 12.81], [5.33, 10.78, 12.81], [5.32, 12.87, 13.07], [2.29, 12.83, 13.12], [3.78, 10.62, 14.24], [0.73, 10.59, 14.32], [2.29, 9.17, 14.56], [0.73, 12.7, 14.54], [0.71, 7.78, 14.81], [3.8, 7.74, 14.88], [2.32, 12.55, 15.9], [5.33, 12.51, 16.01], [3.81, 11.08, 16.3], [5.31, 7.61, 16.39], [5.38, 9.71, 16.62], [2.35, 9.62, 16.63], [3.63, 7.31, 17.68], [0.77, 7.42, 17.82], [2.24, 13.01, 17.91], [0.78, 9.55, 18.07], [0.63, 11.64, 18.31], [3.67, 11.54, 18.38], [2.47, 9.42, 19.29], [5.02, 4.97, 32.91], [0.47, 4.49, 31.83], [5.02, 3.56, 30.95], [0.47, 5.97, 30.6], [5.02, 6.8, 29.63], [0.48, 3.03, 28.73], [5.02, 5.37, 28.29], [0.48, 4.46, 27.39], [5.02, 3.51, 26.55], [0.47, 5.84, 26.01], [5.03, 6.81, 25.17], [0.49, 3.08, 24.33], [5.05, 5.4, 23.83], [0.49, 4.5, 22.95], [5.01, 3.39, 22.33], [0.47, 5.79, 21.46], [5.07, 6.62, 20.44], [0.23, 3.36, 20.2], [5.02, 0.3, 32.91], [0.47, 13.83, 31.83], [5.02, 12.91, 30.95], [0.47, 1.3, 30.6], [5.02, 2.13, 29.63], [0.48, 12.37, 28.73], [5.02, 0.7, 28.29], [0.48, 13.8, 27.39], [5.02, 12.86, 26.55], [0.47, 1.17, 26.01], [5.02, 2.12, 25.16], [0.48, 12.4, 24.39], [4.97, 0.71, 23.8], [0.39, 13.73, 22.98], [4.96, 12.68, 22.29], [0.17, 0.78, 21.33], [4.82, 2.09, 20.75], [0.49, 12.7, 19.96], [5.02, 9.64, 32.91], [0.47, 9.16, 31.83], [5.02, 8.24, 30.95], [0.47, 10.64, 30.6], [5.02, 11.47, 29.63], [0.48, 7.7, 28.73], [5.02, 10.04, 28.29], [0.48, 9.13, 27.39], [5.02, 8.18, 26.55], [0.47, 10.52, 26.01], [5.02, 11.43, 25.17], [0.48, 7.76, 24.3], [5.04, 10.06, 23.73], [0.49, 9.1, 22.85], [5.05, 8.11, 22.03], [0.52, 10.41, 21.34], [5.09, 11.48, 20.59], [0.54, 7.73, 19.79], [1.99, 4.97, 32.91], [3.51, 4.49, 31.83], [1.99, 3.56, 30.95], [3.51, 5.97, 30.6], [1.99, 6.8, 29.63], [3.51, 3.03, 28.73], [1.99, 5.37, 28.29], [3.51, 4.46, 27.39], [1.99, 3.51, 26.55], [3.51, 5.84, 26.01], [1.99, 6.81, 25.16], [3.48, 3.09, 24.34], [2.01, 5.49, 23.75], [3.54, 4.5, 22.98], [2.05, 3.7, 22.04], [3.59, 5.79, 21.48], [2.04, 6.68, 20.64], [3.8, 3.64, 20.0], [1.99, 0.3, 32.91], [3.51, 13.83, 31.83], [1.99, 12.91, 30.95], [3.51, 1.3, 30.6], [1.99, 2.13, 29.63], [3.51, 12.37, 28.73], [1.99, 0.7, 28.29], [3.51, 13.8, 27.39], [1.99, 12.86, 26.55], [3.51, 1.17, 26.01], [1.98, 2.12, 25.18], [3.5, 12.37, 24.36], [1.92, 0.73, 23.8], [3.44, 13.76, 23.01], [1.94, 12.76, 22.25], [3.3, 1.1, 21.63], [1.6, 2.08, 21.14], [3.65, 12.73, 19.98], [1.99, 9.64, 32.91], [3.51, 9.16, 31.83], [1.99, 8.24, 30.95], [3.51, 10.64, 30.6], [1.99, 11.47, 29.63], [3.51, 7.7, 28.73], [1.99, 10.04, 28.29], [3.51, 9.13, 27.39], [1.99, 8.18, 26.55], [3.51, 10.52, 26.01], [1.99, 11.43, 25.17], [3.52, 7.76, 24.32], [2.01, 10.07, 23.72], [3.54, 9.08, 22.86], [2.01, 8.14, 22.01], [3.52, 10.25, 21.18], [2.04, 11.57, 20.61], [3.55, 7.8, 19.7]], "largest_force_eV_per_A": 0.044}, "notes_on_the_results": {"known_limit": "The crystals have begun to react or mix, which the values include, where atoms have lost at least half of their shortest bonds to their own crystal and are bonded to the other: 1 O of IrO₂ (from Ir to W). Where a line on other endings gives only their values, their warnings weren't printed. Such an ending may have a field, charge in its bands, next to no gap or rearranged atoms, as about half of those in a test of junctions did."}, "run_times": ["structure search with the learned potential PET-MAD and D3 (192 atoms): 593 s on 16 vCPUs (AMD EPYC).", "r²SCAN+rVV10 relaxation of a slab in our DFT code, 7 runs (84 to 192 atoms): 106 to 1,844 s each on 16 vCPUs (AMD EPYC, Intel Xeon).", "r²SCAN+rVV10 single point of a slab in our DFT code, 7 runs (84 to 192 atoms): 47 to 504 s each on 16 vCPUs (AMD EPYC, Intel Xeon)."]}